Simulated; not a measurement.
{"capacitor": "A film of polar (Pca2₁) ZrO₂ (001), 8 cation planes thick, at the polar bulk's lattice, between IrAl(110) electrodes", "model": "It's a periodic stack at 0 K, which starts as one domain with abrupt, coherent interfaces, though the search may move their outermost anions. One slab of the electrode joins the film's top to the next image's bottom, which shorts the capacitor. The cell's area is 80.0 Å², each plane has 6 of the film's cations, and the electrodes are strained onto it. Unless a change is named, the film starts stoichiometric, with each face ending in half of a plane of O, one for each outermost cation. Polarisation is counted from the cubic fluorite's, with every O kept between its two planes of cations.", "method": "Plane-wave PAW DFT in VASP 6.6.1 at 520 eV, with 2 irreducible k-points, Gaussian smearing of 0.15 eV and no spin. For each face the learned potential PET-MAD proposed structures, from a basin-hopping search of the registry and the outermost atoms' places, at one orientation of the electrode. Where it found several low ones, they were ranked by three DFT steps each, in a film of 6 cation planes whose middle was held as in the bulk. The whole stack's atoms and its third cell vector were then relaxed in r²SCAN+rVV10, with PET-MAD proposing the steps. Every other method is a single point on that structure. A barrier is the distance from the Fermi level to the film's band edge, extrapolated to its outermost cations along the straight line of the electrostatic potential at its middle's atoms, whose slope is the field. In a polar (001) fluorite that line is fitted with a tail from each face, which falls to 31% a plane, so its field is the one that the middle would have without the faces' distortions. r²SCAN+rVV10's edges are those of a crystal that repeats the film's middle, on a Γ-centred mesh and without spin–orbit coupling. Each other method's edges are those, moved by its difference from r²SCAN+rVV10 in the bulk. r²SCAN+rVV10, PBEsol, LDA and RPBE, whose gaps are too small, are each self-consistent in the whole stack, as is TASK, whose gap is wider. The values with HSE06's edges keep r²SCAN+rVV10's potential and Fermi level in the stack. The polarisation is the Berry phase of the crystal that repeats the middle, and the displacement field adds the electrons' response to the film's field, by PBEsol's optical permittivity. A layer's offset is null where it lacks a fifth or more of the bulk's anions. A contact is a pair within 1.2 times the sum of its covalent radii, and isn't a bond where anions lie between two metals.", "known_errors": "These ideal interfaces miss our marks against measured ones, which are rough, oxidised and full of defects. Our 52 barriers with HSE06's edges are a mean of 0.6 eV (28%) off, counting three that we couldn't calculate as wholly wrong, and their changes between electrodes 0.47 eV (94%), with 71% of signs right. In GaN the Fermi level always came out too near the valence band, by up to 1.2 eV. In our own tests, HSE06 in the whole stack differed from its edges alone by a mean of 0.15 eV, and by up to 0.7 (25%). An electrode twice as thick moved two stacks' barriers by up to 0.07 eV (3%), and Quantum ESPRESSO matched VASP's PBEsol barriers to a mean of 0.01 eV (under 1%). The barriers' changes on switching also miss our mark. Eight are a mean of 0.7 eV (130%) from measured ones, which is worse than guessing no change. SrRuO₃'s screening length on BaTiO₃ is 2.1 and 3.4 times two measured ones. An electrode twice as thick moved two stacks' changes by 0.05 eV (14 and 10%). Faces of nearly the same energy can have very different barriers, and the search can miss a lower one. Between HfO₂, Hf₀.₅Zr₀.₅O₂ and ZrO₂ on one electrode, beyond the usual shift between those films, 30% of the barriers differed by over 0.25 eV (14% of their mean), and the worst by 2.5 eV, which can reverse the change on switching. So such a difference may come from the face that was found, and not from the film or electrode.", "numerical_checks": "The relaxation took 7 DFT points, and left a largest force of 0.013 eV/Å. With the faces' tails fitted, r²SCAN+rVV10's voltage across the film, as the top's barrier less the bottom's, is 0.39 V, where a plain line gives 0.11. A single point with spin ended with no moment over 0.05 µB. A finer k-mesh moves PBEsol's barriers by up to 0.068 eV (1.8% of its gap), and the voltage across the film from 0.386 to 0.310 V (by 19%).", "the_film's_bulk": {"lattice": "stress-free", "atoms_in_its_cell": 12, "that_cell's_r²SCAN+rVV10_edges_A": [5.269, 5.059, 5.081], "angles_deg": [90.0, 90.0, 90.0], "gaps_eV": {"r²SCAN+rVV10": 4.39, "PBEsol": 3.83, "LDA": 3.79, "RPBE": 3.93, "TASK": 5.1, "HSE06": 5.53}, "the_polar_phase's_r²SCAN+rVV10_polarisation_across_the_film_uC_per_cm2": 54.3, "its_PBEsol_optical_permittivity": 5.43}, "the_electrodes": {"crystal": "CsCl-type IrAl", "face": "IrAl(110)", "r²SCAN+rVV10_bulk_a_b_c_A": [2.99, 2.99, 2.99], "principal_strains_to_fit_the_film_percent": [3.6, 1.7], "atomic_planes": 5, "atoms_in_its_first_plane": {"Al": 6, "Ir": 6}}, "on_switching": {"about": "The downward state is the upward one inverted. Each polarity has its own lowest interfaces, so these include any change in their bonding or registry, which a real electrode may not follow. The effective screening length is ε₀ times the barrier's change over the displacement field's, and is negative where that bonding outweighs the imperfect screening.", "either_electrode": {"electron_barrier_with_the_polarisation_pointing_away_less_towards_it_eV": {"r²SCAN+rVV10": -0.39, "PBEsol": -0.39, "LDA": -0.38, "RPBE": -0.39, "TASK": -0.41, "the_methods_agree_in_sign": "yes", "PBEsol_on_a_finer_k-mesh": -0.31}, "r²SCAN+rVV10_effective_screening_length_A": -0.029}}, "polarised_upwards": {"outcome": "It stays polar, with 107% of the bulk's polarisation across its middle.", "between_the_outermost_cation_planes_A": 17.65, "barriers_at_the_bottom_and_top_eV": {"HSE06's edges on r²SCAN+rVV10's line-up": {"for_electrons": [2.26, 2.65], "for_holes": [3.3, 2.91]}, "r²SCAN+rVV10": {"for_electrons": [1.85, 2.24], "for_holes": [2.57, 2.18]}, "PBEsol": {"for_electrons": [1.55, 1.94], "for_holes": [2.3, 1.92]}, "LDA": {"for_electrons": [1.5, 1.88], "for_holes": [2.32, 1.94]}, "RPBE": {"for_electrons": [1.61, 2.0], "for_holes": [2.35, 1.96]}, "TASK": {"for_electrons": [2.21, 2.62], "for_holes": [2.92, 2.51]}, "PBEsol_on_a_finer_k-mesh": {"for_electrons": [1.56, 1.87], "for_holes": [2.29, 1.98]}}, "upward_field_in_the_film_MV_per_cm": {"r²SCAN+rVV10": 2.2, "PBEsol": 2.2, "LDA": 2.2, "RPBE": 2.2, "TASK": 2.3}, "r²SCAN+rVV10_in_the_middle": {"upward_polarisation_of_its_structure_at_no_field_uC_per_cm2": 58.0, "upward_displacement_field_uC_per_cm2": 59.1, "strain_across_the_film_percent": -0.3}, "r²SCAN+rVV10_cation_planes_from_the_bottom": {"height_A": [0.0, 2.52, 5.07, 7.6, 10.14, 12.67, 15.18, 17.65], "cations'_offset_above_their_layer's_anions_A": [null, 0.29, 0.3, 0.31, 0.31, 0.32, 0.33, null], "that_offset_in_the_bulk_A": [0.29, 0.29, 0.29, 0.29, 0.29, 0.29, 0.29, 0.29], "states_at_the_Fermi_level_per_eV_and_cation": [0.052, 0.002, 0.00014, 1.1e-05, 2.1e-05, 0.00026, 0.0036, 0.063], "cations'_mean_Bader_charge_e": [2.54, 2.68, 2.68, 2.68, 2.68, 2.68, 2.68, 2.45]}, "r²SCAN+rVV10_interfaces": {"bottom": {"outermost_cations_to_the_electrode's_first_plane_A": 2.74, "that_plane's_buckling_A": 0.49, "outermost_non-metals'_heights_beyond_those_cations_A": {"O": [1.07, 1.11, 1.23, 1.29, 1.48, 1.53]}, "contacts_from_the_film_to_the_electrode": [{"pair": "O–Al", "per_nm2": 8.8, "shortest_and_mean_A": [1.74, 1.85]}, {"pair": "O–Ir", "per_nm2": 6.3, "shortest_and_mean_A": [2.05, 2.15]}, {"pair": "Zr–Ir", "per_nm2": 11.3, "shortest_and_mean_A": [2.89, 3.23]}, {"pair": "Zr–Al", "per_nm2": 12.5, "shortest_and_mean_A": [3.04, 3.27]}], "the_film_is_reconstructed_here": "Its atoms under the outermost cations lie up to 0.5 Å from the bulk's sites.", "Bader_charge_of_the_electrode's_nearer_half_e_per_nm2": 3.81, "outermost_non-metals'_mean_Bader_charges_e": {"O": -1.39}, "search": "PET-MAD relaxed 192 structures, and DFT tried 4. In J/m² over the chosen one they had 0.01, 0.01, 0.00, 0.00 in r²SCAN+rVV10, roughly, and -0.02, -0.01, 0.00, 0.00 on PET-MAD."}, "top": {"outermost_cations_to_the_electrode's_first_plane_A": 2.55, "that_plane's_buckling_A": 0.51, "outermost_non-metals'_heights_beyond_those_cations_A": {"O": [-0.15, 0.28, 0.46, 0.46, 0.56, 0.64]}, "contacts_from_the_film_to_the_electrode": [{"pair": "O–Al", "per_nm2": 3.8, "shortest_and_mean_A": [1.82, 1.89]}, {"pair": "O–Ir", "per_nm2": 2.5, "shortest_and_mean_A": [2.1, 2.16]}, {"pair": "Zr–Ir", "per_nm2": 12.5, "shortest_and_mean_A": [2.76, 3.1]}, {"pair": "Zr–Al", "per_nm2": 13.8, "shortest_and_mean_A": [2.93, 3.15]}], "Bader_charge_of_the_electrode's_nearer_half_e_per_nm2": -0.88, "outermost_non-metals'_mean_Bader_charges_e": {"O": -1.34}, "search": "PET-MAD relaxed 192 structures, and DFT tried 4. In J/m² over the chosen one they had 0.00, 0.03, 0.02, 0.06 in r²SCAN+rVV10, roughly, and 0.00, 0.03, 0.04, 0.05 on PET-MAD."}}, "r²SCAN+rVV10_structure": {"formula": "O96Zr48Al30Ir30", "cell_A": [[5.269, 0.0, 0.0], [0.0, 15.177, 0.0], [1.973, -3.061, 31.293]], "only_these_atoms_are_printed": "those from 0.7 Å inside the outermost cations' planes to 3.7 Å outside", "atoms_x_y_z_A": "Ir 0.81 14.57 -2.96; Ir 4.37 4.26 -2.89; Ir 2.73 1.81 -2.88; Ir 0.90 6.52 -2.81; Al 3.46 14.46 -2.80; Al 3.56 6.55 -2.71; Ir 4.25 11.32 -2.70; Ir 2.77 8.84 -2.70; Al 1.85 4.22 -2.69; Al 0.05 9.03 -2.69; Al 1.27 12.14 -2.52; Al 0.23 1.87 -2.48; O 2.58 11.58 -1.53; O 0.59 3.52 -1.48; O 4.18 1.52 -1.29; O 1.16 9.11 -1.23; O 0.94 13.47 -1.11; O 3.51 14.15 -1.07; Zr 5.24 5.09 -0.14; Zr 5.15 14.99 -0.08; Zr 2.68 2.41 -0.05; Zr 2.44 7.74 -0.03; Zr 5.22 10.16 0.14; Zr 2.59 12.79 0.16; O 3.48 6.05 0.47; O 0.97 1.49 0.58; O 2.20 12.25 17.49; Zr 0.19 12.75 17.51; Zr 0.17 2.52 17.58; Zr 2.81 10.31 17.64; Zr 2.82 14.94 17.65; Zr 2.94 4.91 17.70; Zr 0.25 7.65 17.78; O 4.88 10.86 17.92; O 4.72 5.84 18.10; O 1.49 1.18 18.11; O 1.99 6.59 18.21; O 4.09 1.18 18.28; Al 5.24 10.98 19.85; Al 1.95 6.33 20.08; Ir 4.65 13.57 20.08; Al 3.93 1.15 20.10; Ir 1.32 1.09 20.20; Ir 2.91 3.75 20.21; Al 2.02 13.59 20.26; Ir 4.55 6.24 20.27; Al 0.28 3.73 20.29; Al 3.67 8.67 20.33; Ir 1.02 8.73 20.33; Ir 2.70 11.04 20.37"}}, "run_times": ["r²SCAN+rVV10 relaxation of the film's bulk crystal in VASP (12 atoms): 608 s on 32 vCPUs (AMD EPYC).", "r²SCAN+rVV10, PBEsol, LDA, RPBE, TASK band edges of the film's bulk crystal in VASP (12 atoms): 92 s on 32 vCPUs (AMD EPYC).", "HSE06 band edges of the film's bulk crystal in VASP (12 atoms): 2,387 s on 32 vCPUs (AMD EPYC).", "r²SCAN+rVV10 Berry phases and PBEsol optical permittivity of the film's bulk crystal in VASP (12 atoms): 736 s on 32 vCPUs (AMD EPYC).", "r²SCAN+rVV10 relaxation of an electrode's bulk crystal in VASP (2 atoms): 121 s on 16 vCPUs (AMD EPYC).", "search for an interface's structure with the learned potential PET-MAD, 2 runs (132 atoms): 614 to 672 s each on 32 vCPUs (AMD EPYC, Intel Xeon).", "first relaxation of a capacitor with the learned potential PET-MAD, 8 runs (168 to 204 atoms): 14 to 21 s each on 8 vCPUs (AMD EPYC, Intel Xeon).", "r²SCAN+rVV10 relaxation of a capacitor in VASP, with steps from PET-MAD, 8 runs (168 to 204 atoms): 1,420 to 5,487 s each on 32 vCPUs (AMD EPYC, Intel Xeon).", "r²SCAN+rVV10 single point of a capacitor in VASP, with Bader charges by critic2 (204 atoms): 1,094 s on 32 vCPUs (Intel Xeon).", "PBEsol, LDA, RPBE single points of a capacitor in VASP (204 atoms): 961 s on 32 vCPUs (Intel Xeon).", "PBEsol single point of a capacitor in VASP (204 atoms): 1,180 s on 32 vCPUs (Intel Xeon).", "r²SCAN+rVV10 single point of a capacitor with spin in VASP (204 atoms): 2,602 s on 32 vCPUs (AMD EPYC).", "TASK single point of a capacitor in VASP (204 atoms): 1,286 s on 32 vCPUs (AMD EPYC).", "r²SCAN+rVV10 band edges and Berry phase of a crystal that repeats the film's middle in VASP (12 atoms): 82 s on 32 vCPUs (Intel Xeon)."]}